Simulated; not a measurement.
{"formula": "WNi12Al3", "space_group": "P4/mmm", "property": "Bader charges", "method": {"name": "r²SCAN, with Bader's analysis of the density", "program": "our DFT code", "known_error": "In our tests on over 100 crystals, our DFT code's and VASP's mean charges of an element differed by 0.01 e in the median, and by about 0.3 e at most, in perchlorates, where our DFT code's match a calculation with all the electrons."}, "notes": ["Sites are numbered by element in the order of the structure's list, and are given only where an element's atoms differ by 0.05 e or more.", "A Bader charge is not an oxidation state: in a salt it's usually smaller, and in an alloy it also counts how the atoms share the space.", "Our own script averages the atoms' charges, and gives any maximum of the density on a bond between two like atoms of a non-metal or metalloid to those atoms.", "Electrons between the atoms, as in an electride, count as an atom's unless the density has a maximum there.", "The values leave out spin–orbit coupling."], "caution": "The crystal's structure or ground state is in some doubt; see the notes after the results.", "values": {"mean_charges_e": {"W": 0.86, "Ni": -0.57, "Al": 2.01}, "charges_of_unlike_sites_e": {"Ni1": -0.27, "Ni2": -0.63, "Ni3": -0.69, "Ni4": -0.42, "Ni5": -0.74}, "mean_basin_volumes_Å3": {"W": 13.0, "Ni": 12.4, "Al": 5.2}}, "structure": {"cell": {"a": 3.552, "c": 14.101}, "sites": [["W", "1a", 0, 0, 0], ["Ni", "1c", 0.5, 0.5, 0], ["Ni", "1d", 0.5, 0.5, 0.5], ["Ni", "2h", 0.5, 0.5, 0.2509], ["Ni", "4i", 0, 0.5, 0.1254], ["Ni", "4i", 0, 0.5, 0.3769], ["Al", "1b", 0, 0, 0.5], ["Al", "2g", 0, 0, 0.2564]], "relaxed_in": "r²SCAN", "starting_structure": "a calculated one from the Alexandria database"}, "ground_state": {"method": "r²SCAN", "program": "our DFT code", "energy_above_hull_meV_per_atom": 1, "magnetic_order": "ferromagnetic", "kind_of_order_is_decided_in_this_method": false}, "notes_on_the_results": {"notes": ["The remaining notes are on the crystal's structure and ground state.", "The magnetic order is undecided, since the lowest states are too close to rank with confidence. DFT often gives a metal weak moments that the real one lacks, so this one's may not be real."]}, "run_times": {"this_property": ["Our DFT code, r²SCAN single point with Bader charges (16 atoms, 1,352 k-points, spin-polarised): 67 s on 16 vCPUs (AMD EPYC)."]}}